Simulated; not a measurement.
{"title": "A matched pair for the selective deposition of HfO₂: HfCp(NMe₂)₃, with MeSH as the inhibitor, on W(110) and on SiO₂", "precursor": "HfCp(NMe₂)₃ [(cyclopentadienyl)tris(dimethylamido)hafnium]", "inhibitor": "MeSH [methanethiol]", "co-reactant": "H₂O [water]", "series": ["Selective deposition: HfCp(NMe₂)₃ [(cyclopentadienyl)tris(dimethylamido)hafnium], after each inhibitor, on two surfaces. The first is bare W(110), and the second is amorphous SiO₂ with 4.1 OH per nm²"], "method": "Plane-wave PAW DFT, on periodic slabs. Learned potentials quenched any glass and proposed the poses and paths, and r²SCAN+rVV10 refined the lowest, so it gives the structures, bond lengths and charges. The other functionals' energies are single points on those structures, with hybrids only where the slab has a gap. A lower pose or path may exist, and only a few sorts of first reaction were searched. On a layer those were up to three sorts at what is left of the surface, and one attack on the inhibitor.", "known_errors": "Such calculations failed our test of whether they predict a measured selectivity. A kinetic rule, which we fixed beforehand, turned their energies into a call of growth on one surface, on the other, or with no selectivity. It was right for 22 of 50 published cases (44%), where always saying “no selectivity” is right for 25. Of the 25 selective cases it got 6 and had 3 backwards, and it called 9 of the other 25 selective. Where all the functionals agreed it was right for 19 of 38. On 24 further cases it got 11, as does that same guess. This tests the slabs, the energies and that rule together, and says nothing of any one energy's accuracy. The simpler comparisons of rates that are given here weren't tested themselves, and neither they nor the methods' agreement should be read as a forecast of whether or where a film grows. Each surface is one small, ideal patch, which is taken to stay as it is. A rate is that of the most reactive site that was found, however scarce, so a face with few such sites can seem as reactive as one with many. Steps, grain boundaries, dirt, later reactions, the precursor's decomposition in the gas and the growth of nuclei are left out, so a ratio of first steps' rates isn't a film's selectivity. This method's transition states missed our check against measurements: r²SCAN+rVV10 put 18 of 19, mostly of small molecules on silicon and metals, lower against the gas than experiments do, and was off by 0.38 eV on average (76% of their mean size, or 3.7 decades in a rate at 250 °C), and rev-vdW-DF2 by 0.30 eV (59%). A second check judged r²SCAN+rVV10's mean errors by pass marks that we fixed beforehand. Its measurements are mostly of small molecules, and its desorptions mostly of weakly bound ones, near 200 K. The 55 free-energy barriers to desorption from metals were 22% off, mostly too high, which passes, but is no better than guessing one value for all (rev-vdW-DF2 was 30% off, mostly too low, and misses). Without Au and Ag r²SCAN+rVV10's error is 32%, which would miss. The 31 on bare oxides and graphite were 18% off, which passes (rev-vdW-DF2 was 29% off, and misses). The 20 prefactors of desorption were 1.5 decades off, mostly too high, which only just passes, but is no better than guessing one value for all. The 16 free-energy barriers to a first reaction on metals were 26% off, mostly too low, which misses (rev-vdW-DF2 was 26% off, mostly too low, and misses). The 14 free-energy barriers to a layer's decomposition on metals were 51% off, mostly too high, which misses, and is no better than guessing one value for all (rev-vdW-DF2 was 50% off, and misses). The worst was four times too high, in a perfect layer that left its fragments no free site, and 3 more layers gave no value. The 10 chances that a precursor reacts at a collision were 4.2 decades off, too high in 8, which misses, and is no better than guessing one value for all (rev-vdW-DF2 was 4.0 decades off, too high in 8, and misses). About half of those references are our estimates from the dose that saturates a face, whereas the calculation is for its best site. The 12 chances that H₂ or CH₄ reacts at a collision with a metal were 1.6 decades off, too high in 12, which passes (rev-vdW-DF2 was 1.0 decades off, too high in 10, and passes). The 43 full layers' densities were 27% off, which misses. On metals the outcome was right for 42 of 43 molecules that react on heating, and 18 of 27 that leave whole, which misses. Another 5 of its slowest cases hadn't ended. No rate was checked for a precursor of Mo, Ru or Hf, on a native oxide, or for any precursor on a layer. The SiO₂ slab isn't in its lowest form. The values here count from the slab as it was prepared, unless they say otherwise.", "definitions": "Energies are electronic ones, in eV, with no zero-point term. A binding energy, a top and a reaction energy count from the surface and the molecule apart, and are negative where they lie lower. A reaction's top is its highest saddle, or what stands in for one, and its products may lie higher still. Its barrier is that top above the whole molecule's bound state, as it's given. No barrier was searched between that state and the gas or a path's start, so the desorption barrier is taken as the binding's size. A reaction's values are those of the site where its path was followed, and its product may lie lower at another. A table of the fastest reaction's rates takes each method's own fastest at each temperature. But on a layer each reaction's way in from the gas was followed too, and gives the top where it's the harder step. A layer's loss counts from the intact layer, with any co-reactant apart. It's that of one of the better-held molecules, so a weaker one may go sooner, and the last ones later. A method that has no value for it is given r²SCAN+rVV10's in the fates. Those and the uptakes are a freshly dosed layer's, before any co-reactant. A star marks what is bound to the surface, and ·H a molecule or ligand that has taken up a hydrogen.", "rates": {"about": "Rates are by transition-state theory, from each named method's energies on r²SCAN+rVV10's structures, with a value for each temperature. The spread is the range of the methods' logarithms. rev-vdW-DF2 and optB88-vdW are close kin, so their agreement shows little. Gases are ideal, with their translation, rigid rotation, symmetry number and spin. Calculated vibrations are r²SCAN+rVV10's harmonic ones, of the whole molecule and of the surface's light atoms that it engages. A small imaginary one counts as real, and any under 50 cm⁻¹ is raised to that. Estimated vibrations come from a rule of ours, which turns a gas's rigid motions into soft vibrations and is fitted to calculated ones, so their prefactors are only typical ones. On 919 calculated states, most of them outside that fit, it misses the free energy's thermal part by 12% on average (about 13-fold in a rate at 280 °C), and by far more with bulky ligands, so it's shifted to match a like calculated state where there is one. For a bulky precursor that is bonded or reacting on an insulator's layer, that shift instead comes from fits of ours to how tightly its structure is held, made on about 4,000 calculated states. With each face left out in turn, they miss those states' thermal part by 5% on average (about threefold in a rate at 250 °C). They're less sure in the most crowded states, and at a top that is no saddle. On a conductor's layer the same fits are used, and are less sure, since they were made on insulators. They're corrected there by half of their mean miss on the clean face, for that precursor or else for others. Every site is taken to cover 0.2 nm², to match the calculated one, to ignore its neighbours and to trap each molecule that strikes it while it's empty. Desorption follows from that by detailed balance. “At once” marks a constant over kT/h, about 10¹³ s⁻¹, where this theory fails and no spread is given. A reaction's rate is how fast an unreacted site is converted for good, if that were its only reaction. A product can fall back until its by-product leaves, or until a further step uses it up, which is assumed to take a second. Only the time that a site spends unreacted is counted, so a rate can exceed that step's. A reaction with no barrier, whose product lies below the bound molecule, is taken straight from the gas, with no wait as that molecule, so its rate is an upper limit. A layer's group that leaves as a molecule counts as lost only once it's in the gas. An H atom that splits off an arriving molecule on a metal is assumed not to return. The rate includes the wait for a molecule, so it can't exceed the collisions, and methods that all reach that limit may still differ on the barrier. Tunnelling, other conformers and a weakly bound molecule's free gliding are left out, so the spread isn't the whole error. These are single steps on an ideal face, and not rates of growth.", "celsius": [150, 250, 350], "pressures_Pa": {"precursor": 10, "inhibitor": 100, "co-reactant": 100}}, "surfaces": {"W(110)": {"is": "bare W(110)", "work_function_eV": {"r²SCAN+rVV10": 4.99}}, "SiO₂": {"is": "amorphous SiO₂ with 4.1 OH per nm²", "note": "This is one patch of 1.5 nm² of one glass, whose sites differ from each other and from other patches'. It has strained small rings, and hollows about 5 Å deep.", "slab's_band_edges_from_the_vacuum_eV": {"r²SCAN+rVV10": {"highest_filled": -8.15, "lowest_empty": -1.93}, "HSE06-D3(BJ)": {"highest_filled": -9.09, "lowest_empty": -1.75}}}}, "precursor_on_the_clean_surfaces": {"W(110)": {"cell": "1.13 nm², 64 atoms before the gas, 3×3 k-points and 510 eV", "doubts": ["Some of these results are doubtful; see the notes after them."], "whole_molecule": {"held_by": "3 bonds between its Hf and the face's W, 7 bonds between its C and the face's W and 2 bonds between its N and the face's W", "shortest_distances_Å": {"its Hf to the face's W": 2.91, "its C to the face's W": 2.22, "its N to the face's W": 2.3}, "its_most_stretched_bond": "Hf–C, by 90%", "bader_charge_of_the_bound_molecule_e": -1.34, "binding_energy_eV": {"r²SCAN+rVV10": -4.46, "rev-vdW-DF2": -3.85, "optB88-vdW": -3.6, "spread": "0.86 eV (19%)"}, "vibrations": "calculated", "desorption": {"log10_prefactor_per_second_at_250_C": 22.3, "log10_rate_constant_per_second": {"r²SCAN+rVV10": [-31.5, -21.2, -14.2], "rev-vdW-DF2": [-24.2, -15.3, -9.3], "optB88-vdW": [-21.2, -12.9, -7.2], "spread": [10.3, 8.3, 7.0]}}}, "fastest_reaction_by_r²SCAN+rVV10_at_250_C": {"equation": "HfCp(NMe₂)₃ → C₁₁H₂₂HfN₃* + H*, by C–H scission", "doubts": ["Its top is the highest structure on the lowest way through all that DFT's search calculated, and may be no true saddle.", "Some of these results are doubtful; see the notes after them."], "sort": "scission of one of its C–H bonds", "lengths_at_its_top_Å": {"C–H, parting": 1.48}, "bader_charge_of_the_gas's_atoms_at_its_end_e": -2.16, "barrier_eV": {"r²SCAN+rVV10": 0.51, "rev-vdW-DF2": 0.52, "optB88-vdW": 0.62, "spread": "0.11 eV (22%)"}, "vibrations": "calculated", "log10_prefactor_per_second_at_250_C": 12.9, "notes_on_the_results": {"doubts": ["An approximate top stands in for its transition state, so its rate is rough.", "On its path the molecule comes near its periodic image, so the values include that contact."]}}, "log10_rate_of_the_fastest_reaction_per_site_per_second": {"r²SCAN+rVV10": [4.1, 4.1, 4.0], "rev-vdW-DF2": [4.1, 4.1, 4.0], "optB88-vdW": [4.1, 4.1, 4.0], "spread": [0.0, 0.0, 0.0]}, "other_reactions": [{"equation": "HfCp(NMe₂)₃ → Hf(C₅H₅)(NMe₂)₂* + NMe₂*", "doubts": ["Some of these results are doubtful; see the notes after them."], "notes_on_the_results": {"doubts": ["On its path the molecule comes near its periodic image, so the values include that contact.", "Its reaction energy is that of a lower form of the product, to which no way was calculated."]}}, {"equation": "HfCp(NMe₂)₃ → Hf(NMe₂)₃* + C₅H₅*", "no_result": "DFT followed it, but its top, its product or its rate was unsound, so its values are left out. As calculated it wasn't clearly faster than those that are given, though it might be."}], "notes_on_the_results": {"doubts": ["The bound molecule comes within 2.2 Å of its periodic image, so its energy includes that contact.", "The bound molecule has a bond far longer than in the gas (Hf–C, by 90%), so it's only loosely called whole. Its binding, and the barriers that count from it, are those of a molecule that has already opened or partly come apart."]}}, "SiO₂": {"cell": "1.45 nm², 101 atoms before the gas, 1×1 k-points and 540 eV", "doubts": ["Some of these results are doubtful; see the notes after them."], "whole_molecule": {"held_by": "1 hydrogen bond between its N and the face's H", "shortest_distances_Å": {"its N to the face's H": 1.6}, "its_most_stretched_bond": "Hf–N, by 5%", "bader_charge_of_the_bound_molecule_e": 0.15, "binding_energy_eV": {"r²SCAN+rVV10": -1.3, "rev-vdW-DF2": -1.15, "optB88-vdW": -1.51, "HSE06-D3(BJ)": -1.37, "ωB97M-V": -1.32, "spread": "0.36 eV (28%)"}, "vibrations": "calculated", "desorption": {"log10_prefactor_per_second_at_250_C": 20.6, "log10_rate_constant_per_second": {"r²SCAN+rVV10": [6.2, 9.0, 10.9], "rev-vdW-DF2": [8.0, 10.4, 12.0], "optB88-vdW": [3.7, 6.9, 9.1], "HSE06-D3(BJ)": [5.4, 8.3, 10.3], "ωB97M-V": [6.0, 8.8, 10.7], "spread": [4.3, 3.5, 2.9]}}}, "fastest_reaction_by_r²SCAN+rVV10_at_250_C": {"equation": "O–H* + HfCp(NMe₂)₃ → O–Hf(C₅H₅)(NMe₂)₂* + HNMe₂", "sort": "exchange of its NMe₂ with the face's O–H", "lengths_at_its_top_Å": {"O–H, parting": 1.85, "H–N, forming": 1.02, "Hf–O, forming": 2.92}, "barrier_eV": "Its top lies below the bound state that is given.", "reaction_energy_with_the_by_product_in_the_gas_eV": {"r²SCAN+rVV10": -1.74, "rev-vdW-DF2": -1.66, "optB88-vdW": -1.95, "HSE06-D3(BJ)": -1.9, "ωB97M-V": -1.85, "spread": "0.29 eV (17%)"}, "desorption_barrier_of_the_by_product_eV": {"r²SCAN+rVV10": 0.58, "rev-vdW-DF2": 0.46, "optB88-vdW": 0.57, "HSE06-D3(BJ)": 0.44, "ωB97M-V": 0.62, "spread": "0.18 eV (31%)"}, "vibrations": "calculated"}, "log10_rate_of_the_fastest_reaction_per_site_per_second": {"r²SCAN+rVV10": [4.1, 4.1, 4.0], "rev-vdW-DF2": [4.1, 4.1, 4.0], "optB88-vdW": [4.1, 4.1, 4.0], "HSE06-D3(BJ)": [4.1, 4.1, 4.0], "ωB97M-V": [4.1, 4.1, 4.0], "spread": [0.0, 0.0, 0.0]}, "other_reactions": [{"equation": "O–H* + HfCp(NMe₂)₃ → O–Hf(NMe₂)₃* + CpH", "doubts": ["Some of these results are doubtful; see the notes after them."], "r²SCAN+rVV10": {"reaction_energy_with_the_by_product_in_the_gas_eV": -0.67}, "notes_on_the_results": {"doubts": ["Another proposed path, which might be lower, came to nothing in DFT."]}}], "notes_on_the_results": {"doubts": ["One of its paths starts from a minimum at about -1.8 eV in r²SCAN+rVV10, which lies below the bound molecule but wasn't counted as whole. A molecule that settles there is held more firmly, and may face higher barriers, than is given."]}}}, "inhibitor_on_the_clean_surfaces": {"W(110)": {"cell": "1.13 nm², 64 atoms before the gas, 3×3 k-points and 510 eV", "whole_molecule": {"held_by": "2 bonds between its S and the face's W", "shortest_distances_Å": {"its S to the face's W": 2.42}, "bader_charge_of_the_bound_molecule_e": -0.2, "binding_energy_eV": {"r²SCAN+rVV10": -1.9, "rev-vdW-DF2": -1.64, "optB88-vdW": -1.55, "spread": "0.35 eV (18%)"}, "vibrations": "calculated", "desorption": {"log10_prefactor_per_second_at_250_C": 17.4, "log10_rate_constant_per_second": {"r²SCAN+rVV10": [-4.1, 0.1, 2.8], "rev-vdW-DF2": [-1.0, 2.6, 4.9], "optB88-vdW": [0.1, 3.4, 5.6], "spread": [4.2, 3.3, 2.8]}}}, "fastest_reaction_by_r²SCAN+rVV10_at_250_C": {"equation": "MeSH → SMe* + H*, by S–H scission", "doubts": ["Some of these results are doubtful; see the notes after them."], "sort": "scission of its S–H bond", "bader_charge_of_the_gas's_atoms_at_its_end_e": -1.07, "vibrations": "calculated", "notes_on_the_results": {"doubts": ["No barrier was found on the path to its product, so its rate is an upper limit."]}}, "log10_rate_of_the_fastest_reaction_per_site_per_second": {"r²SCAN+rVV10": [5.6, 5.5, 5.5], "rev-vdW-DF2": [5.6, 5.5, 5.5], "optB88-vdW": [5.6, 5.5, 5.5], "spread": [0.0, 0.0, 0.0]}, "other_reactions": [{"equation": "MeSH → CH₃S* + H*, by C–H scission"}]}, "SiO₂": {"cell": "1.45 nm², 101 atoms before the gas, 1×1 k-points and 540 eV", "whole_molecule": {"held_by": "2 hydrogen bonds between its S and the face's H", "shortest_distances_Å": {"its S to the face's H": 2.36}, "bader_charge_of_the_bound_molecule_e": 0.07, "binding_energy_eV": {"r²SCAN+rVV10": -0.67, "rev-vdW-DF2": -0.67, "optB88-vdW": -0.79, "HSE06-D3(BJ)": -0.76, "ωB97M-V": -0.65, "spread": "0.14 eV (21%)"}, "vibrations": "calculated", "desorption": {"log10_prefactor_per_second_at_250_C": 15.5, "log10_rate_constant_per_second": {"r²SCAN+rVV10": [8.9, 10.2, 11.0], "rev-vdW-DF2": [8.9, 10.2, 11.1], "optB88-vdW": [7.5, 9.1, 10.1], "HSE06-D3(BJ)": [7.8, 9.3, 10.3], "ωB97M-V": [9.1, 10.4, 11.2], "spread": [1.6, 1.3, 1.1]}}}, "fastest_reaction_by_r²SCAN+rVV10_at_250_C": {"equation": "OH* + MeSH → SMe* + H₂O", "sort": "condensation of its S–H with the face's O–H group", "lengths_at_its_top_Å": {"S–H, parting": 1.8, "O–H, parting": 1.12, "Si–S, forming": 2.46, "H–O, forming": 1.06}, "barrier_eV": {"r²SCAN+rVV10": 1.75, "rev-vdW-DF2": 1.71, "optB88-vdW": 1.85, "HSE06-D3(BJ)": 1.87, "ωB97M-V": 2.0, "spread": "0.29 eV (17%)"}, "reaction_energy_with_the_by_product_in_the_gas_eV": {"r²SCAN+rVV10": 0.76, "rev-vdW-DF2": 0.68, "optB88-vdW": 0.66, "HSE06-D3(BJ)": 0.65, "ωB97M-V": 0.76, "spread": "0.11 eV (14%)"}, "desorption_barrier_of_the_by_product_eV": {"r²SCAN+rVV10": 0.44, "rev-vdW-DF2": 0.37, "optB88-vdW": 0.46, "HSE06-D3(BJ)": 0.38, "ωB97M-V": 0.41, "spread": "0.09 eV (20%)"}, "vibrations": "calculated", "log10_prefactor_per_second_at_250_C": 10.8}, "log10_rate_of_the_fastest_reaction_per_site_per_second": {"r²SCAN+rVV10": [-12.3, -9.9, -8.2], "rev-vdW-DF2": [-11.8, -9.5, -7.8], "optB88-vdW": [-12.1, -9.7, -8.0], "HSE06-D3(BJ)": [-12.6, -10.1, -8.4], "ωB97M-V": [-14.2, -12.5, -10.4], "spread": [2.4, 3.0, 2.6]}, "other_reactions": [{"equation": "MeSH → SMe* + H*, by S–H scission, opening one of the face's Si–O bonds", "notes_on_the_results": {"doubts": ["At 250 °C its product mostly falls back.", "A path with a saddle 0.29 eV lower was passed over, for its poorer product or its other stages."]}}]}}, "inhibitor_layers": {"W(110)": {"form": "a layer of CH₃S from MeSH, held by S–W bonds (MeSH → CH₃S* + ½ H₂)", "doubts": ["Some of these results are doubtful; see the notes after them."], "molecules_in_the_cell": 12, "molecules_per_nm2": 8.1, "height_Å": 4.1, "bonds_to_the_face": {"S–W": {"for_each_molecule": 2.9, "mean_Å": 2.52}}, "share_of_the_face_hidden_from_above": 0.99, "widest_opening_from_above_Å": 0.6, "widest_opening_with_one_missing_Å": 1.8, "energy_of_adding_the_first_eV": {"r²SCAN+rVV10": -2.57, "rev-vdW-DF2": -2.37, "optB88-vdW": -2.31, "spread": "0.26 eV (10%)"}, "loss_by_heat": {"equation": "CH₃S* → CH₃* + S*", "doubts": ["Some of these results are doubtful; see the notes after them."], "top_eV": {"r²SCAN+rVV10": 0.82, "rev-vdW-DF2": 0.83, "optB88-vdW": 0.92, "spread": "0.10 eV (12%)"}, "reaction_energy_eV": {"r²SCAN+rVV10": 0.14, "rev-vdW-DF2": 0.19, "optB88-vdW": 0.24, "spread": "0.10 eV (71%)"}, "vibrations": "calculated and estimated", "log10_rate_of_crossing_its_top_per_molecule_per_second": {"r²SCAN+rVV10": [3.7, 5.5, 6.7], "rev-vdW-DF2": [3.7, 5.5, 6.7], "optB88-vdW": [2.6, 4.6, 5.9], "spread": [1.1, 0.9, 0.8]}, "notes_on_the_results": {"doubts": ["By r²SCAN+rVV10 at 250 °C its product mostly falls back, so its rate of crossing is an upper limit on its decomposing by this path.", "A stretch of its way has no located saddle, and a higher one may lie there.", "In CH₃S* → CH₃* + S* nothing was followed to the gas. Its products lie where the path ended, which may be far above their lowest places. So the molecule may decompose nearly as fast as it crosses that top."]}}, "loss_by_H₂O": {"equation": "CH₃S* + H₂O → MeSH + OH*", "doubts": ["Some of these results are doubtful; see the notes after them."], "top_eV": {"r²SCAN+rVV10": 1.18, "rev-vdW-DF2": 1.27, "optB88-vdW": 1.28, "spread": "0.10 eV (8%)"}, "reaction_energy_with_the_by_product_in_the_gas_eV": {"r²SCAN+rVV10": 0.71, "rev-vdW-DF2": 0.74, "optB88-vdW": 0.68, "spread": "0.06 eV (8%)"}, "the_same_with_the_product_settled_to_a_lower_form_which_the_rates_do_not_use_eV": {"r²SCAN+rVV10": 0.55, "rev-vdW-DF2": 0.55, "optB88-vdW": 0.5, "spread": "0.05 eV (9%)"}, "vibrations": "calculated", "log10_rate_per_molecule_per_second": {"r²SCAN+rVV10": [-11.9, -9.4, -7.6], "rev-vdW-DF2": [-13.0, -10.2, -8.3], "optB88-vdW": [-13.1, -10.3, -8.4], "spread": [1.2, 0.9, 0.8]}, "notes_on_the_results": {"doubts": ["A stretch of its way has no located saddle, and a higher one may lie there.", "The layer is crowded, in that its weakest molecule gains 1.6 eV less than a lone one in r²SCAN+rVV10. Any one molecule's loss can relieve that, so a fast loss may only thin the layer."]}}, "notes_on_the_results": {"doubts": ["The program warned of the cell with 10 molecules (density in vacuum).", "The program warned of the cell with 11 molecules (density in vacuum).", "The program warned of the cell with 12 molecules (density in vacuum).", "The program warned of the cell with 13 molecules (density in vacuum).", "The program warned of the layer with a hole (density in vacuum)."]}}, "SiO₂": {"no_layer": "No layer was built, since by r²SCAN+rVV10 the whole molecule leaves within a second even at 100 °C, and no reaction that was found would leave a lasting product within an hour at 1 kPa and up to 400 °C."}}, "precursor_on_a_full_layer": {"W(110)": {"note": "These take the layer as given, though r²SCAN+rVV10 doesn't show it to stay at 150 or 250 or 350 °C.", "cell": "1.48 nm², with 144 atoms in the slab and its layer, 2×2 k-points and a cutoff of 510 eV", "not_searched": ["The clean face's reaction HfCp(NMe₂)₃ → Hf(NMe₂)₃* + C₅H₅* wasn't searched here."], "whole_molecule": {"held_by": "no bond or hydrogen bond, going by distances", "shortest_distances_Å": {"its H to an inhibitor's H": 2.19}, "height_of_its_Hf_above_the_undisturbed_layer's_highest_heavy_atom_Å": 4.1, "bader_charge_of_the_bound_molecule_e": 0.0, "binding_energy_eV": {"r²SCAN+rVV10": -0.75, "rev-vdW-DF2": -0.63, "optB88-vdW": -0.9, "spread": "0.27 eV (36%)"}, "vibrations": "estimated", "desorption": {"log10_prefactor_per_second_at_250_C": 19.1, "log10_rate_constant_per_second": {"r²SCAN+rVV10": [11.5, 13.0, "at once"], "rev-vdW-DF2": ["at once", "at once", "at once"], "optB88-vdW": [9.7, 11.5, 12.7]}}}, "fastest_reaction_by_r²SCAN+rVV10_at_250_C": {"equation": "HfCp(NMe₂)₃ → C₁₁H₂₂HfN₃* + H*, by C–H scission", "doubts": ["Some of these results are doubtful; see the notes after them."], "sort": "scission of one of its C–H bonds", "lengths_at_its_top_Å": {"C–H, parting": 1.79}, "barrier_eV": {"r²SCAN+rVV10": 3.42, "rev-vdW-DF2": 3.6, "optB88-vdW": 3.89, "spread": "0.47 eV (14%)"}, "top_eV": {"r²SCAN+rVV10": 2.67, "rev-vdW-DF2": 2.98, "optB88-vdW": 2.99, "spread": "0.32 eV (12%)"}, "reaction_energy_eV": {"r²SCAN+rVV10": 1.1, "rev-vdW-DF2": 1.29, "optB88-vdW": 1.22, "spread": "0.19 eV (17%)"}, "vibrations": "estimated", "log10_prefactor_per_second_at_250_C": 11.1, "notes_on_the_results": {"doubts": ["Its product has a HfC₁₁H₂₂N₃ with no bond to the face or the layer. Whether that would stay wasn't calculated."]}}, "log10_rate_of_the_fastest_reaction_per_site_per_second": {"r²SCAN+rVV10": [-34.5, -28.7, -24.8], "rev-vdW-DF2": [-38.1, -31.6, -27.2], "optB88-vdW": [-38.2, -31.7, -27.3], "spread": [3.7, 3.0, 2.5]}}}, "precursor_on_a_layer_with_one_molecule_missing": {"W(110)": {"note": "These take the layer as given, though r²SCAN+rVV10 doesn't show it to stay at 150 or 250 or 350 °C.", "cell": "1.48 nm², with 139 atoms in the slab and its layer, 2×2 k-points and a cutoff of 510 eV", "not_searched": ["The clean face's reaction HfCp(NMe₂)₃ → Hf(NMe₂)₃* + C₅H₅* wasn't searched here."], "whole_molecule": {"held_by": "no bond or hydrogen bond, going by distances", "shortest_distances_Å": {"its H to an inhibitor's S": 2.82}, "height_of_its_Hf_above_the_undisturbed_layer's_highest_heavy_atom_Å": 4.1, "bader_charge_of_the_bound_molecule_e": -0.01, "binding_energy_eV": {"r²SCAN+rVV10": -0.73, "rev-vdW-DF2": -0.61, "optB88-vdW": -0.87, "spread": "0.26 eV (36%)"}, "vibrations": "estimated", "desorption": {"log10_rate_constant_per_second": {"r²SCAN+rVV10": [11.7, "at once", "at once"], "rev-vdW-DF2": ["at once", "at once", "at once"], "optB88-vdW": [10.0, 11.8, 13.0]}}}, "fastest_reaction_by_r²SCAN+rVV10_at_250_C": {"equation": "HfCp(NMe₂)₃ → C₁₁H₂₂HfN₃* + H*, by C–H scission", "doubts": ["Some of these results are doubtful; see the notes after them."], "sort": "scission of one of its C–H bonds", "lengths_at_its_top_Å": {"C–H, parting": 1.97}, "barrier_eV": {"r²SCAN+rVV10": 2.35, "rev-vdW-DF2": 2.41, "optB88-vdW": 2.54, "spread": "0.19 eV (8%)"}, "top_eV": {"r²SCAN+rVV10": 1.62, "rev-vdW-DF2": 1.8, "optB88-vdW": 1.67, "spread": "0.18 eV (11%)"}, "reaction_energy_eV": {"r²SCAN+rVV10": 0.47, "rev-vdW-DF2": 0.64, "optB88-vdW": 0.54, "spread": "0.17 eV (36%)"}, "vibrations": "estimated", "log10_prefactor_per_second_at_250_C": 11.9, "notes_on_the_results": {"doubts": ["By r²SCAN+rVV10 at 250 °C its H could return within a second, so its rate holds only if that H is carried off.", "Its saddle wasn't followed down to the reactants and the products.", "Its product has a HfC₁₁H₂₂N₃ with no bond to the face or the layer. Whether that would stay wasn't calculated.", "The search met a form of the layer that lies 0.26 eV below the one that it was given, and its energies count from that."]}}, "log10_rate_of_the_fastest_reaction_per_site_per_second": {"r²SCAN+rVV10": [-21.2, -17.8, -15.4], "rev-vdW-DF2": [-23.3, -19.5, -16.9], "optB88-vdW": [-21.7, -18.2, -15.8], "spread": [2.1, 1.7, 1.5]}, "notes_on_the_results": {"doubts": ["The search met a form of the layer that lies 0.26 eV below the one that it was given, and its energies count from that."]}}}, "comparison": {"about": "These are calculated steps on ideal slabs, and no forecast of whether or where a film grows, even where the methods agree. A rule that we built on such steps called 22 of 50 published cases of selective deposition rightly (44%), where always saying “no selectivity” gets 25. What follows comes from the same states as the rates above. The precursor's uptake is how often an empty site gains it for at least a second. Where the bound molecule stays that long, every collision is assumed to count, less any that a calculated saddle before that state turns back. Otherwise it's the collisions times the chance of its likeliest reaction that leaves its central atom there. It has a range where a product can fall back or carry that atom off, or where the whole molecule, if it ignored its neighbours, would fill most sites but leaves within a second, as the further step that uses that state up takes a second or no time. Where r²SCAN+rVV10 has a by-product leave within that second, its calculated exit is the further step, and gives no range. By our own criterion the inhibitor stays where a lone molecule takes the layer's form within 100 s at 100 Pa, and then can't return to the gas within a second. A form that loses an H to a metal, or an acidic one to a bare metallic nitride's N or a metal's adsorbed O (whose hop to the metal is assumed), stays instead unless it's over 0.2 eV uphill in free energy, with that H adsorbed or gone as H₂ at 0.1 Pa, and always where we lack the H's energy. The layer is then taken to be complete, unless heat removes one of its molecules, or takes one over the top of a scission on a metal (other than a β hydrogen's), within a second, which may only thin it, and the precursor then has no rate. Nor has it where a form that wouldn't last crosses such a top, or loses one of two fragments other than H, sooner than it returns to the gas. Otherwise, where no form stays the surface is taken to be clean, though a few molecules may still break there, and where only another form does, whose layer wasn't calculated, the precursor has no rate. A layer is full by our own cut-off on what a further molecule gains, and a missing molecule's site is as it was before the inhibitor came. Further bonds, cross-links and reactions of a molecule's leftover ligands are left out, and only a few sorts of loss were searched. A form that has given off a by-product is assumed not to return, though on a hydroxylated oxide it might, by taking a neighbouring OH's proton.", "the_inhibitor's_fate": {"W(110)": {"r²SCAN+rVV10": ["thins or decomposes", "thins or decomposes", "thins or decomposes"], "rev-vdW-DF2": ["thins or decomposes", "thins or decomposes", "thins or decomposes"], "optB88-vdW": ["thins or decomposes", "thins or decomposes", "thins or decomposes"]}, "SiO₂": {"r²SCAN+rVV10": ["reacts too slowly to stay", "reacts too slowly to stay", "reacts too slowly to stay"], "rev-vdW-DF2": ["reacts too slowly to stay", "reacts too slowly to stay", "reacts too slowly to stay"], "optB88-vdW": ["reacts too slowly to stay", "reacts too slowly to stay", "reacts too slowly to stay"], "HSE06-D3(BJ)": ["reacts too slowly to stay", "reacts too slowly to stay", "reacts too slowly to stay"], "ωB97M-V": ["reacts too slowly to stay", "reacts too slowly to stay", "reacts too slowly to stay"]}}, "log10_of_the_precursor's_uptake_on_W(110)_over_that_on_SiO₂": {"without the inhibitor": {"r²SCAN+rVV10": [0.0, 0.0, 0.0], "rev-vdW-DF2": [0.0, 0.0, 0.0], "optB88-vdW": [0.0, 0.0, 0.0], "spread": [0.0, 0.0, 0.0]}}, "at_250_C": {"the inhibitor": "By r²SCAN+rVV10, on W(110) the inhibitor thins or decomposes, and on SiO₂ it reacts too slowly to stay. On W(110) heat breaks up a better-held molecule of the layer in very roughly 10^-6 s (CH₃S* → CH₃* + S*, +0.1 eV), though its fragments may rejoin. What that leaves can differ from the calculated gap.", "without the inhibitor": "By r²SCAN+rVV10, on W(110) the precursor binds by 4.5 eV and stays, and is assumed to be taken up at every collision, which is an upper limit, as any barrier on its way in is left out. On W(110) its bound state already has a bond far longer than in the gas, and so is partly reacted. On SiO₂ the precursor is taken up by reacting (O–H* + HfCp(NMe₂)₃ → O–Hf(C₅H₅)(NMe₂)₂* + HNMe₂), at about 10^4 s⁻¹. Its calculated uptake is within tenfold on the two by all 3 methods. It's over 1 s⁻¹ on both by all 3 methods."}}, "run_times": {"about": "Measured hours of all the calculations that this pair draws on, most of which other records share. A card is a GPU.", "programs": ["dft", "dft", "PET-MAD-S 1.6.0", "dft-python", "simple-dftd3 1.7"], "r²SCAN+rVV10": {"core_hours": 1639.88, "card_hours": 0.39}, "rev-vdW-DF2": {"core_hours": 218.71}, "optB88-vdW": {"core_hours": 168.25}, "HSE06-D3(BJ)": {"core_hours": 3.29, "card_hours": 0.12}, "ωB97M-V": {"core_hours": 18.54, "card_hours": 0.25}, "searches, and other runs": {"core_hours": 580.43, "card_hours": 0.23}}}